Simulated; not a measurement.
{"series": "A molecule breaks one of a surface atom's bonds (the etchant: HCl; the proton's relay: none; the surface: Si₀.₅Ge₀.₅(100), with OH on each dimer's Si and H on its Ge, on alternate sides of the row; the site: 4; the atom's end groups: (OH); the atom's bonds to the solid: 3; the kind of bond: one to the solid)", "what_changes": "the bond", "about": "These values are gathered from the members' own records, and the series may have further members that aren't given here. A pair of members is compared in the methods that have both. The methods disagree on it if two put it in opposite orders, each by more than any stated margin, and it's otherwise too close to tell if one is within that margin. Signs are counted likewise. A percentage is null where the mean size is within the margin. Agreement between methods doesn't show that they're right.", "quantities": [{"quantity": "the adsorption energy, in eV", "methods_and_checks": ["Plane-wave PAW DFT on slabs in VASP 6.6.1, with no zero-point terms. A learned potential proposed the structures, r²SCAN+rVV10 converged them, and any other method is a single point on those. Where 17 saddles from the same search were set against experiments, mostly for small molecules on silicon and metals, r²SCAN+rVV10's energy from the gas was off by 0.38 eV on average (70% of their mean size), and too low in 16. Against seven measured activation energies of eliminations from silanes, halodisilanes and germanes in the gas, r²SCAN+rVV10 with zero-point terms was off by 0.18 eV on average (8%), and missed our mark on the changes between like reactions (0.28 eV off, or about 100% of their mean size). On those molecules ωB97M-V (7%) and CCSD(T) (5%) met our marks. The highest step of one atom's removal didn't predict the measured activation energies of eight whole etches of Si and SiO₂, and missed our mark. Three of those, all by halogens or their atoms, had a stage for which no path to a stable product was found, and the other five were off by 0.8 eV on average (about 80%). These checks, and any counts of repeated searches, are from calculations in our DFT code, another code. The quickest 26 of 28 steps that were searched afresh in both codes had the same sort of outcome, though in one a search found only a part of the path. Their r²SCAN+rVV10 barriers and other energies differed by a mean 0.018 eV (under 2%), and by at most 0.05 eV but for two reaction energies (0.13 and 0.28 eV), whose searches probably found different products. The other 2 weren't compared. RPBE has no dispersion term, so can put a state that dispersion binds, as it does a large adsorbed molecule, far too high. The methods' agreement is therefore also counted without it."], "members": [{"member": "to *Ge (a back bond)", "note": "Its own record lists a doubt.", "r²SCAN+rVV10": -0.5, "HSE06-D3(BJ)": -0.51, "rev-vdW-DF2": -0.49, "RPBE": -0.15}, {"member": "to *GeH (a dimer bond)", "note": "Its own record lists a doubt.", "r²SCAN+rVV10": -0.47, "HSE06-D3(BJ)": -0.47, "rev-vdW-DF2": -0.46, "RPBE": -0.13}], "agreement": {"margin": 0.03, "all methods but RPBE": {"on_each_member's_sign": {"agree": 2, "disagree": 0}, "on_each_pair's_order": {"agree": 0, "disagree": 0, "too_close_to_tell": 1}}, "all methods": {"on_each_member's_sign": {"agree": 2, "disagree": 0}, "on_each_pair's_order": {"agree": 0, "disagree": 0, "too_close_to_tell": 1}}, "HSE06-D3(BJ) against r²SCAN+rVV10": {"on_each_member's_sign": {"agree": 2, "disagree": 0}, "on_each_pair's_order": {"agree": 0, "disagree": 0, "too_close_to_tell": 1}, "mean_difference": -0.005, "mean_absolute_difference_as_percent_of_the_mean_size": 1.0, "mean_absolute_difference_in_changes_between_members_as_percent_of_their_mean_size": 33.3}, "rev-vdW-DF2 against r²SCAN+rVV10": {"on_each_member's_sign": {"agree": 2, "disagree": 0}, "on_each_pair's_order": {"agree": 0, "disagree": 0, "too_close_to_tell": 1}, "mean_difference": 0.01, "mean_absolute_difference_as_percent_of_the_mean_size": 2.1, "mean_absolute_difference_in_changes_between_members_as_percent_of_their_mean_size": 0.0}, "RPBE against r²SCAN+rVV10": {"on_each_member's_sign": {"agree": 2, "disagree": 0}, "on_each_pair's_order": {"agree": 0, "disagree": 0, "too_close_to_tell": 1}, "mean_difference": 0.345, "mean_absolute_difference_as_percent_of_the_mean_size": 71.1, "mean_absolute_difference_in_changes_between_members_as_percent_of_their_mean_size": 33.3}}}, {"quantity": "the reaction energy, in eV", "methods_and_checks": ["Plane-wave PAW DFT on slabs in VASP 6.6.1, with no zero-point terms. A learned potential proposed the structures, r²SCAN+rVV10 converged them, and any other method is a single point on those. Where 17 saddles from the same search were set against experiments, mostly for small molecules on silicon and metals, r²SCAN+rVV10's energy from the gas was off by 0.38 eV on average (70% of their mean size), and too low in 16. Against seven measured activation energies of eliminations from silanes, halodisilanes and germanes in the gas, r²SCAN+rVV10 with zero-point terms was off by 0.18 eV on average (8%), and missed our mark on the changes between like reactions (0.28 eV off, or about 100% of their mean size). On those molecules ωB97M-V (7%) and CCSD(T) (5%) met our marks. The highest step of one atom's removal didn't predict the measured activation energies of eight whole etches of Si and SiO₂, and missed our mark. Three of those, all by halogens or their atoms, had a stage for which no path to a stable product was found, and the other five were off by 0.8 eV on average (about 80%). These checks, and any counts of repeated searches, are from calculations in our DFT code, another code. The quickest 26 of 28 steps that were searched afresh in both codes had the same sort of outcome, though in one a search found only a part of the path. Their r²SCAN+rVV10 barriers and other energies differed by a mean 0.018 eV (under 2%), and by at most 0.05 eV but for two reaction energies (0.13 and 0.28 eV), whose searches probably found different products. The other 2 weren't compared. RPBE has no dispersion term, so can put a state that dispersion binds, as it does a large adsorbed molecule, far too high. The methods' agreement is therefore also counted without it."], "members": [{"member": "to *Ge (a back bond)", "note": "Its own record lists a doubt.", "r²SCAN+rVV10": -0.48, "HSE06-D3(BJ)": -0.39, "rev-vdW-DF2": -0.43, "RPBE": 0.1}, {"member": "to *GeH (a dimer bond)", "note": "Its own record lists a doubt.", "r²SCAN+rVV10": -1.03, "HSE06-D3(BJ)": -0.98, "rev-vdW-DF2": -0.93, "RPBE": -0.31}], "agreement": {"margin": 0.03, "all methods but RPBE": {"on_each_member's_sign": {"agree": 2, "disagree": 0}, "on_each_pair's_order": {"agree": 1, "disagree": 0}}, "all methods": {"on_each_member's_sign": {"agree": 1, "disagree": 1}, "on_each_pair's_order": {"agree": 1, "disagree": 0}}, "HSE06-D3(BJ) against r²SCAN+rVV10": {"on_each_member's_sign": {"agree": 2, "disagree": 0}, "on_each_pair's_order": {"agree": 1, "disagree": 0}, "mean_difference": 0.07, "mean_absolute_difference_as_percent_of_the_mean_size": 9.3, "mean_absolute_difference_in_changes_between_members_as_percent_of_their_mean_size": 7.3}, "rev-vdW-DF2 against r²SCAN+rVV10": {"on_each_member's_sign": {"agree": 2, "disagree": 0}, "on_each_pair's_order": {"agree": 1, "disagree": 0}, "mean_difference": 0.075, "mean_absolute_difference_as_percent_of_the_mean_size": 9.9, "mean_absolute_difference_in_changes_between_members_as_percent_of_their_mean_size": 9.1}, "RPBE against r²SCAN+rVV10": {"on_each_member's_sign": {"agree": 1, "disagree": 1}, "on_each_pair's_order": {"agree": 1, "disagree": 0}, "mean_difference": 0.65, "mean_absolute_difference_as_percent_of_the_mean_size": 86.1, "mean_absolute_difference_in_changes_between_members_as_percent_of_their_mean_size": 25.5}}}]}